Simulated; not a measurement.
{"formula": "HgBeTe2", "space_group": "P-4m2", "property": "dielectric response", "method": {"name": "r²SCAN perturbation theory for the field, and r²SCAN+rVV10 finite displacements for the vibrations, at 0 K", "program": "dft", "known_error": "In our tests against measurements, in r²SCAN, electronic permittivities of main-group and closed-shell compounds were typically 4% too high (65 crystals), and static ones under 20 were 4% off (85, mostly measured at room temperature)."}, "notes": ["In our tests on crystals that have gaps under 1.5 eV and no Pb or Bi, the electronic permittivity was up to 40% off.", "The indices and the reflectance, at normal incidence, hold well below the gap and above the vibrations, and the polarisability is by Clausius and Mossotti's relation. A single permittivity is a mean over directions, and the single index and the reflectance follow from the mean electronic permittivity. The principal indices are listed lowest first, and the birefringence is their spread.", "Tensors have x along a and y in the plane of a and b, and a Born tensor is that of the atom at its site's listed position, with a row for each direction of the field.", "The listed frequencies are harmonic, at Γ and transverse, with each degenerate set given once. Stability away from Γ wasn't calculated.", "The static permittivity is for a cell that keeps its shape, so it leaves out any part from a piezoelectric strain.", "The values leave out spin–orbit coupling.", "The remaining notes are on the crystal's structure and ground state.", "Without spin–orbit coupling, a narrow gap in r²SCAN+rVV10 of a compound of Sb, Te, Hg or Tl can be too wide as well as too narrow.", "With spin–orbit coupling a gap in r²SCAN+rVV10 is usually too narrow, so it needn't be nearer the real one than the gap without."], "caution": "Some of these results are doubtful; see the notes after them.", "values": {"static_permittivity": 15.2, "electronic_permittivity": 9.57, "ionic_permittivity": 5.61, "refractive_index": 3.09, "principal_refractive_indices": [3.073, 3.073, 3.134], "birefringence": 0.061, "reflectance_below_the_gap": 0.262, "electronic_polarisability_Å3_per_formula_unit": 19.8, "static_permittivity_tensor": [[16.5, 0, 0], [0, 16.5, 0], [0, 0, 12.6]], "electronic_permittivity_tensor": [[9.44, 0, 0], [0, 9.44, 0], [0, 0, 9.82]], "born_charges_e": [{"site": "Hg", "mean": 2.67, "tensor": [[2.59, 0, 0], [0, 2.59, 0], [0, 0, 2.83]]}, {"site": "Be", "mean": 1.6, "tensor": [[1.73, 0, 0], [0, 1.73, 0], [0, 0, 1.32]]}, {"site": "Te", "mean": -2.13, "tensor": [[-2.25, 0, 0], [0, -2.08, 0], [0, 0, -2.08]]}], "infrared_active_frequencies_cm-1": [40, 126, 132, 383, 441], "permittivity_that_each_adds": [3.26, 0.76, 0.65, 0.76, 0.16], "other_optical_frequencies_cm-1": [145], "highest_polar_longitudinal_frequency_cm-1": 452}, "structure": {"cell": {"a": 4.238, "c": 6.248}, "sites": [["Hg", "1a", 0, 0, 0], ["Be", "1c", 0.5, 0.5, 0.5], ["Te", "2g", 0, 0.5, 0.2919]], "relaxed_in": "r²SCAN+rVV10", "starting_structure": "a calculated one from the Open Quantum Materials Database"}, "ground_state": {"method": "r²SCAN+rVV10", "program": "dft", "energy_above_hull_meV_per_atom": 52, "magnetic_order": "none"}, "notes_on_the_results": {"notes": ["The least direct gap is only 1.11 eV in r²SCAN+rVV10, whose gaps are usually too narrow, so the electronic permittivity and the figures that grow with it may be too large. In our tests r²SCAN's ε∞ was 7% above measurement in GaAs, but 29% in Cu₂O, whose band edge has d states.", "Of the 5.61 that the ions add to the mean permittivity, 3.26 comes from the vibration at 40 cm⁻¹ (kinetic energy 59% Te and 37% Hg), 0.76 from that at 126 cm⁻¹ (57% Hg and 43% Te) and 0.76 from that at 383 cm⁻¹ (94% Be). The polar vibrations' mean frequency, weighted by what each adds and taken over inverse squares, is 51 cm⁻¹.", "The lowest optical vibration's kinetic energy is 59% Te and 37% Hg, and the highest one's 98% Be."]}, "run_times": {"this_property": ["r²SCAN+rVV10 finite-difference Γ-point phonons with their ground state (4 atoms, 192 k-points): 17 s on 16 vCPUs (AMD EPYC).", "r²SCAN DFPT permittivity and Born charges with their ground state (4 atoms, 192 k-points, 1,296-point k-mesh for the density and further k-points of its own for the field's response): 2.2 min on 4 vCPUs (Intel Xeon).", "Together these used 14 vCPU-minutes."]}}